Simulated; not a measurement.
{"material": "amorphous Al₀.₈Sc₀.₂O₁.₅ on 4H-SiC", "family": "amorphous insulators on GaN and silicon carbide", "design": {"channel": "4H-SiC", "host": "Al", "guest": "Sc", "share": 0.2, "nitrogen": 0}, "what": "one periodic stack of amorphous Al₀.₈Sc₀.₂O₁.₅ and 4H-SiC(0001), with two interfaces", "formula": "Al35Sc9C120H24O78Si120", "method": "Quenched from the melt with the learned potential PET-MAD, and partly relaxed in r²SCAN with the channel's inner planes held. The barriers use this stack's line-up, HSE06 edges for the channel, and dielectric-dependent PBE0 edges for the vibrating glass. The channel is two mirrored halves, whose backs are capped with hydrogen and face each other across a gap.", "check_against_measurements": {"summary": "Barriers for holes were compared with 18 photoemission values from three groups, mostly of simple oxides on GaN. A change of insulator within one group's values was 0.63 eV off, against 1.03 eV for predicting no change, but among the metal oxides alone it was hardly better than predicting no change. Barriers for electrons failed the same check (1.6 eV off, no better than no change), and oxynitrides, the interface's own dipole and the other properties are unchecked.", "properties": {"barrier for holes": {"bar": "missed, with an error in a change of 0.63 eV, where 0.5 was allowed and predicting no change gives 1.03", "least_change_taken_as_resolved": "0.65 eV"}}, "failed": {"barrier for electrons": "an error in a change of 1.63 eV, against a bar of 0.50 and 1.60 for predicting no change"}}, "caveats": ["The hybrid's gaps of these glasses can miss those of real films by about 2 eV either way. Silica's is 9.9 eV against a measured 8.9 (Afanas'ev and Stesmans, 2000), and MgO's barriers on GaN are 2.3 eV for holes and 0.1 for electrons, against a measured 1.2 and 2.8 (Supardan and colleagues, 2019)."], "caution": "Some of these results are doubtful; see the notes after them.", "against_photoemission": "This very pair wasn't compared. In the check's Al₂O₃ on 4H-SiC, the insulator's conduction edge over the channel's valence edge is 0.82 eV below one group's measured value, and the barrier for holes is 0.71 eV above one group's measured value. This design may miss by another amount.", "quench_ps": 13.8, "barriers_ev": {"electrons": 1.106, "holes": 2.737}, "r2scan_gap_at_one_k_point_ev": 2.724, "largest_force_left_ev_angstrom": 0.108, "structure_from_learned_potential": {"lattice_angstrom": [[9.228, 5.328, 0.0], [-9.228, 5.328, 0.0], [0.0, 0.0, 44.375]], "sites_fractional": [["Si", 0.9981, 0.5055, 0.6194], ["Si", 0.1695, 0.8435, 0.6174], ["Si", 0.999, 0.0051, 0.6178], ["Si", 0.1722, 0.3408, 0.62], ["Si", 0.3401, 0.6724, 0.6181], ["Si", 0.3395, 0.1714, 0.6191], ["Si", 0.5023, 0.5018, 0.6184], ["Si", 0.6682, 0.839, 0.6164], ["Si", 0.5023, 0.0021, 0.6173], ["Si", 0.6665, 0.3339, 0.6187], ["Si", 0.829, 0.668, 0.6163], ["Si", 0.8334, 0.1698, 0.6171], ["C", 0.1687, 0.6722, 0.6053], ["C", 0.3368, 0.0054, 0.6034], ["C", 0.1691, 0.1701, 0.6056], ["C", 0.3365, 0.5032, 0.6042], ["C", 0.5028, 0.838, 0.6022], ["C", 0.5012, 0.3365, 0.6036], ["C", 0.6647, 0.669, 0.6032], ["C", 0.8357, 0.0038, 0.6027], ["C", 0.6674, 0.1695, 0.6034], ["C", 0.8319, 0.5024, 0.6038], ["C", 0.9985, 0.8366, 0.6038], ["C", 0.0034, 0.3393, 0.605], ["Si", 0.167, 0.6675, 0.5617], ["Si", 0.3342, 0.0011, 0.5609], ["Si", 0.1671, 0.1674, 0.5617], ["Si", 0.3338, 0.5002, 0.5614], ["Si", 0.5003, 0.8341, 0.5604], ["Si", 0.5, 0.3337, 0.5612], ["Si", 0.6656, 0.6664, 0.5606], ["Si", 0.8338, 0.0006, 0.5605], ["Si", 0.6666, 0.1672, 0.561], ["Si", 0.8328, 0.4999, 0.5611], ["Si", 0.9996, 0.834, 0.5608], ["Si", 0.001, 0.3349, 0.5617], ["C", 0.1667, 0.5, 0.5468], ["C", 0.3333, 0.8333, 0.5468], ["C", 0.1667, 1.0, 0.5468], ["C", 0.3333, 0.3333, 0.5468], ["C", 0.5, 0.6667, 0.5468], ["C", 0.5, 0.1667, 0.5468], ["C", 0.6667, 0.5, 0.5468], ["C", 0.8333, 0.8333, 0.5468], ["C", 0.6667, 1.0, 0.5468], ["C", 0.8333, 0.3333, 0.5468], ["C", 0.0, 0.6667, 0.5468], ["C", 0.0, 0.1667, 0.5468], ["Si", 0.1667, 0.5, 0.5041], ["Si", 0.3333, 0.8333, 0.5041], ["Si", 0.1667, 1.0, 0.5041], ["Si", 0.3333, 0.3333, 0.5041], ["Si", 0.5, 0.6667, 0.5041], ["Si", 0.5, 0.1667, 0.5041], ["Si", 0.6667, 0.5, 0.5041], ["Si", 0.8333, 0.8333, 0.5041], ["Si", 0.6667, 1.0, 0.5041], ["Si", 0.8333, 0.3333, 0.5041], ["Si", 0.0, 0.6667, 0.5041], ["Si", 0.0, 0.1667, 0.5041], ["C", 0.1667, 0.6667, 0.4899], ["C", 0.3333, 0.0, 0.4899], ["C", 0.1667, 0.1667, 0.4899], ["C", 0.3333, 0.5, 0.4899], ["C", 0.5, 0.8333, 0.4899], ["C", 0.5, 0.3333, 0.4899], ["C", 0.6667, 0.6667, 0.4899], ["C", 0.8333, 0.0, 0.4899], ["C", 0.6667, 0.1667, 0.4899], ["C", 0.8333, 0.5, 0.4899], ["C", 0.0, 0.8333, 0.4899], ["C", 0.0, 0.3333, 0.4899], ["Si", 0.1667, 0.6667, 0.4473], ["Si", 0.3333, 0.0, 0.4473], ["Si", 0.1667, 0.1667, 0.4473], ["Si", 0.3333, 0.5, 0.4473], ["Si", 0.5, 0.8333, 0.4473], ["Si", 0.5, 0.3333, 0.4473], ["Si", 0.6667, 0.6667, 0.4473], ["Si", 0.8333, 0.0, 0.4473], ["Si", 0.6667, 0.1667, 0.4473], ["Si", 0.8333, 0.5, 0.4473], ["Si", 0.0, 0.8333, 0.4473], ["Si", 0.0, 0.3333, 0.4473], ["C", 1.0, 0.5, 0.4333], ["C", 0.1667, 0.8333, 0.4333], ["C", 0.0, 0.0, 0.4333], ["C", 0.1667, 0.3333, 0.4333], ["C", 0.3333, 0.6667, 0.4333], ["C", 0.3333, 0.1667, 0.4333], ["C", 0.5, 0.5, 0.4333], ["C", 0.6667, 0.8333, 0.4333], ["C", 0.5, 1.0, 0.4333], ["C", 0.6667, 0.3333, 0.4333], ["C", 0.8333, 0.6667, 0.4333], ["C", 0.8333, 0.1667, 0.4333], ["Si", 1.0, 0.5, 0.3906], ["Si", 0.1667, 0.8333, 0.3906], ["Si", 0.0, 0.0, 0.3906], ["Si", 0.1667, 0.3333, 0.3906], ["Si", 0.3333, 0.6667, 0.3906], ["Si", 0.3333, 0.1667, 0.3906], ["Si", 0.5, 0.5, 0.3906], ["Si", 0.6667, 0.8333, 0.3906], ["Si", 0.5, 1.0, 0.3906], ["Si", 0.6667, 0.3333, 0.3906], ["Si", 0.8333, 0.6667, 0.3906], ["Si", 0.8333, 0.1667, 0.3906], ["C", 0.1667, 0.6667, 0.3764], ["C", 0.3333, 0.0, 0.3764], ["C", 0.1667, 0.1667, 0.3764], ["C", 0.3333, 0.5, 0.3764], ["C", 0.5, 0.8333, 0.3764], ["C", 0.5, 0.3333, 0.3764], ["C", 0.6667, 0.6667, 0.3764], ["C", 0.8333, 0.0, 0.3764], ["C", 0.6667, 0.1667, 0.3764], ["C", 0.8333, 0.5, 0.3764], ["C", 0.0, 0.8333, 0.3764], ["C", 0.0, 0.3333, 0.3764], ["H", 0.1667, 0.6667, 0.3523], ["H", 0.3333, 0.0, 0.3523], ["H", 0.1667, 0.1667, 0.3523], ["H", 0.3333, 0.5, 0.3523], ["H", 0.5, 0.8333, 0.3523], ["H", 0.5, 0.3333, 0.3523], ["H", 0.6667, 0.6667, 0.3523], ["H", 0.8333, 0.0, 0.3523], ["H", 0.6667, 0.1667, 0.3523], ["H", 0.8333, 0.5, 0.3523], ["H", 0.0, 0.8333, 0.3523], ["H", 0.0, 0.3333, 0.3523], ["Si", 0.9974, 0.5034, 0.0005], ["Si", 0.1621, 0.832, 1.0], ["Si", 0.9963, 0.0029, 0.0002], ["Si", 0.1675, 0.3417, 0.9992], ["Si", 0.3322, 0.6699, 0.0004], ["Si", 0.3282, 0.164, 0.9982], ["Si", 0.5057, 0.5044, 0.9994], ["Si", 0.6628, 0.8348, 0.9991], ["Si", 0.5007, 0.0009, 0.0006], ["Si", 0.6628, 0.3321, 1.0], ["Si", 0.8345, 0.6687, 0.0017], ["Si", 0.8321, 0.1711, 0.0002], ["C", 0.1638, 0.6675, 0.0142], ["C", 0.3309, 0.9994, 0.013], ["C", 0.166, 0.1714, 0.013], ["C", 0.3365, 0.5035, 0.0132], ["C", 0.4983, 0.835, 0.0151], ["C", 0.4959, 0.3313, 0.0132], ["C", 0.6687, 0.671, 0.0143], ["C", 0.8301, 0.0027, 0.0135], ["C", 0.6649, 0.1684, 0.0143], ["C", 0.83, 0.4987, 0.0147], ["C", 0.9994, 0.8362, 0.0148], ["C", 0.9999, 0.3373, 0.0141], ["Si", 0.1662, 0.667, 0.0568], ["Si", 0.3328, 0.9998, 0.0564], ["Si", 0.167, 0.168, 0.0562], ["Si", 0.3342, 0.5005, 0.0563], ["Si", 0.4998, 0.8336, 0.057], ["Si", 0.4988, 0.3326, 0.0563], ["Si", 0.6669, 0.6677, 0.0567], ["Si", 0.8325, 0.0003, 0.0564], ["Si", 0.6664, 0.167, 0.0569], ["Si", 0.8326, 0.4993, 0.0571], ["Si", 0.9999, 0.8338, 0.057], ["Si", 0.0001, 0.334, 0.0568], ["C", 0.1667, 0.5, 0.0708], ["C", 0.3333, 0.8333, 0.0708], ["C", 0.1667, 1.0, 0.0708], ["C", 0.3333, 0.3333, 0.0708], ["C", 0.5, 0.6667, 0.0708], ["C", 0.5, 0.1667, 0.0708], ["C", 0.6667, 0.5, 0.0708], ["C", 0.8333, 0.8333, 0.0708], ["C", 0.6667, 1.0, 0.0708], ["C", 0.8333, 0.3333, 0.0708], ["C", 0.0, 0.6667, 0.0708], ["C", 0.0, 0.1667, 0.0708], ["Si", 0.1667, 0.5, 0.1135], ["Si", 0.3333, 0.8333, 0.1135], ["Si", 0.1667, 1.0, 0.1135], ["Si", 0.3333, 0.3333, 0.1135], ["Si", 0.5, 0.6667, 0.1135], ["Si", 0.5, 0.1667, 0.1135], ["Si", 0.6667, 0.5, 0.1135], ["Si", 0.8333, 0.8333, 0.1135], ["Si", 0.6667, 1.0, 0.1135], ["Si", 0.8333, 0.3333, 0.1135], ["Si", 0.0, 0.6667, 0.1135], ["Si", 0.0, 0.1667, 0.1135], ["C", 0.1667, 0.6667, 0.1277], ["C", 0.3333, 0.0, 0.1277], ["C", 0.1667, 0.1667, 0.1277], ["C", 0.3333, 0.5, 0.1277], ["C", 0.5, 0.8333, 0.1277], ["C", 0.5, 0.3333, 0.1277], ["C", 0.6667, 0.6667, 0.1277], ["C", 0.8333, 0.0, 0.1277], ["C", 0.6667, 0.1667, 0.1277], ["C", 0.8333, 0.5, 0.1277], ["C", 0.0, 0.8333, 0.1277], ["C", 0.0, 0.3333, 0.1277], ["Si", 0.1667, 0.6667, 0.1702], ["Si", 0.3333, 0.0, 0.1702], ["Si", 0.1667, 0.1667, 0.1702], ["Si", 0.3333, 0.5, 0.1702], ["Si", 0.5, 0.8333, 0.1702], ["Si", 0.5, 0.3333, 0.1702], ["Si", 0.6667, 0.6667, 0.1702], ["Si", 0.8333, 0.0, 0.1702], ["Si", 0.6667, 0.1667, 0.1702], ["Si", 0.8333, 0.5, 0.1702], ["Si", 0.0, 0.8333, 0.1702], ["Si", 0.0, 0.3333, 0.1702], ["C", 1.0, 0.5, 0.1843], ["C", 0.1667, 0.8333, 0.1843], ["C", 0.0, 0.0, 0.1843], ["C", 0.1667, 0.3333, 0.1843], ["C", 0.3333, 0.6667, 0.1843], ["C", 0.3333, 0.1667, 0.1843], ["C", 0.5, 0.5, 0.1843], ["C", 0.6667, 0.8333, 0.1843], ["C", 0.5, 1.0, 0.1843], ["C", 0.6667, 0.3333, 0.1843], ["C", 0.8333, 0.6667, 0.1843], ["C", 0.8333, 0.1667, 0.1843], ["Si", 1.0, 0.5, 0.227], ["Si", 0.1667, 0.8333, 0.227], ["Si", 0.0, 0.0, 0.227], ["Si", 0.1667, 0.3333, 0.227], ["Si", 0.3333, 0.6667, 0.227], ["Si", 0.3333, 0.1667, 0.227], ["Si", 0.5, 0.5, 0.227], ["Si", 0.6667, 0.8333, 0.227], ["Si", 0.5, 1.0, 0.227], ["Si", 0.6667, 0.3333, 0.227], ["Si", 0.8333, 0.6667, 0.227], ["Si", 0.8333, 0.1667, 0.227], ["C", 0.1667, 0.6667, 0.2412], ["C", 0.3333, 0.0, 0.2412], ["C", 0.1667, 0.1667, 0.2412], ["C", 0.3333, 0.5, 0.2412], ["C", 0.5, 0.8333, 0.2412], ["C", 0.5, 0.3333, 0.2412], ["C", 0.6667, 0.6667, 0.2412], ["C", 0.8333, 0.0, 0.2412], ["C", 0.6667, 0.1667, 0.2412], ["C", 0.8333, 0.5, 0.2412], ["C", 0.0, 0.8333, 0.2412], ["C", 0.0, 0.3333, 0.2412], ["H", 0.1667, 0.6667, 0.2653], ["H", 0.3333, 0.0, 0.2653], ["H", 0.1667, 0.1667, 0.2653], ["H", 0.3333, 0.5, 0.2653], ["H", 0.5, 0.8333, 0.2653], ["H", 0.5, 0.3333, 0.2653], ["H", 0.6667, 0.6667, 0.2653], ["H", 0.8333, 0.0, 0.2653], ["H", 0.6667, 0.1667, 0.2653], ["H", 0.8333, 0.5, 0.2653], ["H", 0.0, 0.8333, 0.2653], ["H", 0.0, 0.3333, 0.2653], ["Al", 0.6662, 0.6399, 0.681], ["O", 0.0403, 0.7437, 0.6988], ["O", 0.1381, 0.8235, 0.9624], ["O", 0.7915, 0.0216, 0.7118], ["Al", 0.0223, 0.8442, 0.7296], ["O", 0.5736, 0.0372, 0.8581], ["O", 0.7049, 0.905, 0.8297], ["O", 0.835, 0.1965, 0.9635], ["O", 0.4526, 0.8532, 0.9102], ["O", 0.6337, 0.7254, 0.8963], ["Sc", 0.258, 0.7052, 0.8853], ["Al", 0.9835, 0.8293, 0.6713], ["O", 0.9491, 0.5032, 0.7973], ["O", 0.4902, 0.1646, 0.9049], ["Al", 0.108, 0.9619, 0.9428], ["O", 0.1871, 0.0668, 0.9091], ["Al", 0.3523, 0.0238, 0.8053], ["O", 0.1904, 0.3485, 0.6564], ["Al", 0.904, 0.092, 0.678], ["O", 0.515, 1.0, 0.9632], ["O", 0.3009, 0.4528, 0.7251], ["O", 0.3781, 0.3631, 0.9175], ["O", 0.6874, 0.1518, 0.7976], ["Al", 0.3294, 0.1548, 0.7418], ["O", 0.0063, 0.7256, 0.7598], ["Al", 0.6796, 0.5025, 0.9466], ["O", 0.6559, 0.3276, 0.655], ["O", 0.9235, 0.4863, 0.7251], ["O", 0.7541, 0.0735, 0.9039], ["O", 0.6589, 0.335, 0.9621], ["Al", 0.0268, 0.5768, 0.6915], ["O", 0.0054, 0.2539, 0.7003], ["Al", 0.6278, 0.213, 0.7685], ["O", 0.5705, 0.7232, 0.7017], ["Sc", 0.658, 0.1586, 0.9307], ["Al", 0.3483, 0.7075, 0.8218], ["O", 0.157, 0.3659, 0.9624], ["O", 0.9592, 0.138, 0.8589], ["O", 0.1688, 0.9261, 0.8052], ["Al", 0.869, 0.2, 0.7292], ["O", 0.5621, 0.4745, 0.8093], ["O", 0.4322, 0.1205, 0.7706], ["O", 0.2368, 0.2246, 0.764], ["Al", 0.9895, 0.6627, 0.9381], ["O", 0.5492, 0.4936, 0.8667], ["O", 0.9812, 0.5123, 0.6554], ["Al", 0.9766, 0.3459, 0.9433], ["O", 0.7827, 0.539, 0.9132], ["O", 0.4232, 0.8958, 0.8102], ["O", 0.2018, 0.9955, 0.7216], ["Al", 0.7304, 0.4073, 0.7271], ["O", 0.1121, 0.3742, 0.8113], ["Al", 0.1802, 0.4026, 0.6932], ["O", 0.3343, 0.6838, 0.964], ["O", 0.2581, 0.908, 0.8736], ["Al", 0.0343, 0.4694, 0.8278], ["O", 0.8396, 0.6494, 0.9645], ["Al", 0.4622, 0.5825, 0.882], ["Sc", 0.7659, 0.6601, 0.8793], ["Al", 0.0182, 0.5677, 0.7606], ["O", 0.8274, 0.5376, 0.8545], ["O", 0.9999, 0.8128, 0.9165], ["O", 0.8237, 0.6865, 0.654], ["O", 0.1925, 0.593, 0.7588], ["Al", 0.2386, 0.3953, 0.9243], ["O", 0.0193, 0.0751, 0.8099], ["Al", 0.0016, 0.8395, 0.7889], ["O", 0.9772, 0.94, 0.7583], ["O", 0.5231, 0.4982, 0.6565], ["O", 0.942, 0.8706, 0.8621], ["O", 0.9425, 0.3755, 0.8612], ["Al", 0.486, 0.8269, 0.9476], ["O", 0.3682, 0.6846, 0.6538], ["Al", 0.1086, 0.2382, 0.8336], ["O", 0.9836, 0.9961, 0.6572], ["Sc", 0.2331, 0.4291, 0.7702], ["O", 0.984, 0.2317, 0.7597], ["O", 0.9952, 0.5087, 0.9624], ["O", 0.8433, 0.3331, 0.914], ["Sc", 0.7697, 0.5184, 0.809], ["O", 0.3075, 0.1358, 0.961], ["Al", 0.8893, 0.4769, 0.8866], ["O", 0.8555, 0.8098, 0.7058], ["Al", 0.0991, 0.9142, 0.8841], ["O", 0.4929, 0.9837, 0.6543], ["Al", 0.5098, 0.8334, 0.6729], ["O", 0.8303, 0.7319, 0.8065], ["O", 0.66, 0.4878, 0.7021], ["O", 0.363, 0.1792, 0.6562], ["Al", 0.3597, 0.1976, 0.9225], ["O", 0.9982, 0.0011, 0.9641], ["Sc", 0.3446, 0.9997, 0.6864], ["O", 0.6672, 0.8424, 0.6535], ["O", 0.0564, 0.2981, 0.9128], ["Al", 0.4527, 0.3557, 0.8387], ["Al", 0.0475, 0.1174, 0.7707], ["O", 0.7151, 0.2245, 0.7328], ["O", 0.4156, 0.8636, 0.7045], ["Al", 0.5205, 0.3343, 0.6768], ["Al", 0.434, 0.068, 0.8696], ["O", 0.6928, 0.4037, 0.7661], ["O", 0.6551, 0.7895, 0.7606], ["O", 0.2775, 0.3056, 0.8474], ["O", 0.4405, 0.7107, 0.8563], ["O", 0.8264, 0.1539, 0.653], ["Sc", 0.3488, 0.6694, 0.725], ["O", 0.1618, 0.8774, 0.6538], ["O", 0.3953, 0.6119, 0.796], ["O", 0.6406, 0.8314, 0.963], ["O", 0.1811, 0.5677, 0.6975], ["O", 0.0582, 0.6101, 0.905], ["Al", 0.9102, 0.2267, 0.8868], ["Al", 0.7242, 0.8434, 0.7249], ["Sc", 0.6143, 0.6935, 0.7983], ["O", 0.4286, 0.1659, 0.8363], ["O", 0.536, 0.5109, 0.9634], ["O", 0.1802, 0.6364, 0.8403], ["Al", 0.8923, 0.9718, 0.8384], ["Al", 0.6125, 0.0074, 0.8211], ["O", 0.4535, 0.2169, 0.7104], ["Sc", 0.6152, 0.8953, 0.882], ["O", 0.3081, 0.5542, 0.9027]]}, "structure_after_r2scan": {"lattice_angstrom": [[9.228, 5.328, 0.0], [-9.228, 5.328, 0.0], [0.0, 0.0, 44.375]], "sites_fractional": [["Si", 0.9977, 0.5014, 0.6188], ["Si", 0.1682, 0.8389, 0.6171], ["Si", 0.9981, 0.0002, 0.6175], ["Si", 0.1705, 0.3357, 0.6194], ["Si", 0.34, 0.6681, 0.618], ["Si", 0.3375, 0.1669, 0.6187], ["Si", 0.5009, 0.4966, 0.6183], ["Si", 0.6691, 0.8397, 0.6167], ["Si", 0.5006, 0.9987, 0.6168], ["Si", 0.6657, 0.3294, 0.6182], ["Si", 0.8279, 0.6639, 0.6164], ["Si", 0.8339, 0.1681, 0.6169], ["C", 0.1688, 0.6691, 0.6053], ["C", 0.335, 0.0016, 0.6032], ["C", 0.1678, 0.1658, 0.6053], ["C", 0.3356, 0.4992, 0.6041], ["C", 0.5021, 0.835, 0.6022], ["C", 0.5003, 0.3326, 0.6034], ["C", 0.664, 0.6674, 0.604], ["C", 0.8362, 0.0021, 0.6025], ["C", 0.6667, 0.1658, 0.6032], ["C", 0.8311, 0.4992, 0.6037], ["C", 0.9973, 0.8324, 0.6037], ["C", 0.0029, 0.3365, 0.6045], ["Si", 0.1672, 0.667, 0.5617], ["Si", 0.3339, 0.0005, 0.5608], ["Si", 0.1668, 0.1665, 0.5616], ["Si", 0.3338, 0.4996, 0.5613], ["Si", 0.5004, 0.8337, 0.5605], ["Si", 0.4997, 0.333, 0.561], ["Si", 0.6653, 0.6663, 0.5609], ["Si", 0.8339, 0.0003, 0.5605], ["Si", 0.6665, 0.1664, 0.5609], ["Si", 0.8325, 0.4994, 0.5611], ["Si", 0.9993, 0.8331, 0.5608], ["Si", 0.0009, 0.3342, 0.5615], ["C", 0.1667, 0.5, 0.5468], ["C", 0.3333, 0.8333, 0.5468], ["C", 0.1667, 1.0, 0.5468], ["C", 0.3333, 0.3333, 0.5468], ["C", 0.5, 0.6667, 0.5468], ["C", 0.5, 0.1667, 0.5468], ["C", 0.6667, 0.5, 0.5468], ["C", 0.8333, 0.8333, 0.5468], ["C", 0.6667, 1.0, 0.5468], ["C", 0.8333, 0.3333, 0.5468], ["C", 0.0, 0.6667, 0.5468], ["C", 0.0, 0.1667, 0.5468], ["Si", 0.1667, 0.5, 0.5041], ["Si", 0.3333, 0.8333, 0.5041], ["Si", 0.1667, 1.0, 0.5041], ["Si", 0.3333, 0.3333, 0.5041], ["Si", 0.5, 0.6667, 0.5041], ["Si", 0.5, 0.1667, 0.5041], ["Si", 0.6667, 0.5, 0.5041], ["Si", 0.8333, 0.8333, 0.5041], ["Si", 0.6667, 1.0, 0.5041], ["Si", 0.8333, 0.3333, 0.5041], ["Si", 0.0, 0.6667, 0.5041], ["Si", 0.0, 0.1667, 0.5041], ["C", 0.1667, 0.6667, 0.4899], ["C", 0.3333, 0.0, 0.4899], ["C", 0.1667, 0.1667, 0.4899], ["C", 0.3333, 0.5, 0.4899], ["C", 0.5, 0.8333, 0.4899], ["C", 0.5, 0.3333, 0.4899], ["C", 0.6667, 0.6667, 0.4899], ["C", 0.8333, 0.0, 0.4899], ["C", 0.6667, 0.1667, 0.4899], ["C", 0.8333, 0.5, 0.4899], ["C", 0.0, 0.8333, 0.4899], ["C", 0.0, 0.3333, 0.4899], ["Si", 0.1667, 0.6667, 0.4473], ["Si", 0.3333, 0.0, 0.4473], ["Si", 0.1667, 0.1667, 0.4473], ["Si", 0.3333, 0.5, 0.4473], ["Si", 0.5, 0.8333, 0.4473], ["Si", 0.5, 0.3333, 0.4473], ["Si", 0.6667, 0.6667, 0.4473], ["Si", 0.8333, 0.0, 0.4473], ["Si", 0.6667, 0.1667, 0.4473], ["Si", 0.8333, 0.5, 0.4473], ["Si", 0.0, 0.8333, 0.4473], ["Si", 0.0, 0.3333, 0.4473], ["C", 1.0, 0.5, 0.4333], ["C", 0.1667, 0.8333, 0.4333], ["C", 0.0, 0.0, 0.4333], ["C", 0.1667, 0.3333, 0.4333], ["C", 0.3333, 0.6667, 0.4333], ["C", 0.3333, 0.1667, 0.4333], ["C", 0.5, 0.5, 0.4333], ["C", 0.6667, 0.8333, 0.4333], ["C", 0.5, 1.0, 0.4333], ["C", 0.6667, 0.3333, 0.4333], ["C", 0.8333, 0.6667, 0.4333], ["C", 0.8333, 0.1667, 0.4333], ["Si", 1.0, 0.5, 0.3906], ["Si", 0.1667, 0.8333, 0.3906], ["Si", 0.0, 0.0, 0.3906], ["Si", 0.1667, 0.3333, 0.3906], ["Si", 0.3333, 0.6667, 0.3906], ["Si", 0.3333, 0.1667, 0.3906], ["Si", 0.5, 0.5, 0.3906], ["Si", 0.6667, 0.8333, 0.3906], ["Si", 0.5, 1.0, 0.3906], ["Si", 0.6667, 0.3333, 0.3906], ["Si", 0.8333, 0.6667, 0.3906], ["Si", 0.8333, 0.1667, 0.3906], ["C", 0.1667, 0.6667, 0.3764], ["C", 0.3333, 0.0, 0.3764], ["C", 0.1667, 0.1667, 0.3764], ["C", 0.3333, 0.5, 0.3764], ["C", 0.5, 0.8333, 0.3764], ["C", 0.5, 0.3333, 0.3764], ["C", 0.6667, 0.6667, 0.3764], ["C", 0.8333, 0.0, 0.3764], ["C", 0.6667, 0.1667, 0.3764], ["C", 0.8333, 0.5, 0.3764], ["C", 0.0, 0.8333, 0.3764], ["C", 0.0, 0.3333, 0.3764], ["H", 0.1667, 0.6667, 0.3523], ["H", 0.3333, 0.0, 0.3523], ["H", 0.1667, 0.1667, 0.3523], ["H", 0.3333, 0.5, 0.3523], ["H", 0.5, 0.8333, 0.3523], ["H", 0.5, 0.3333, 0.3523], ["H", 0.6667, 0.6667, 0.3523], ["H", 0.8333, 0.0, 0.3523], ["H", 0.6667, 0.1667, 0.3523], ["H", 0.8333, 0.5, 0.3523], ["H", 0.0, 0.8333, 0.3523], ["H", 0.0, 0.3333, 0.3523], ["Si", 0.9977, 0.4997, 0.0003], ["Si", 0.1621, 0.8286, 0.9998], ["Si", 0.9968, 0.9993, 0.9997], ["Si", 0.1681, 0.3376, 0.9995], ["Si", 0.3317, 0.6661, 0.0004], ["Si", 0.3289, 0.1609, 0.9982], ["Si", 0.5056, 0.5011, 0.9991], ["Si", 0.6632, 0.8316, 0.999], ["Si", 0.5006, 0.9977, 0.0004], ["Si", 0.6628, 0.3288, 0.9999], ["Si", 0.8344, 0.6653, 0.0013], ["Si", 0.8328, 0.1674, 0.0004], ["C", 0.1638, 0.6645, 0.0141], ["C", 0.3313, 0.9965, 0.0129], ["C", 0.1661, 0.1679, 0.0128], ["C", 0.3366, 0.5005, 0.0132], ["C", 0.4983, 0.8321, 0.015], ["C", 0.4961, 0.3287, 0.0132], ["C", 0.6688, 0.6681, 0.014], ["C", 0.8309, 0.9995, 0.0133], ["C", 0.6653, 0.1654, 0.0141], ["C", 0.8304, 0.4961, 0.0145], ["C", 0.9994, 0.8331, 0.0145], ["C", 0.0003, 0.3343, 0.014], ["Si", 0.166, 0.6664, 0.0567], ["Si", 0.3328, 0.9991, 0.0562], ["Si", 0.167, 0.1673, 0.0561], ["Si", 0.3344, 0.5, 0.0563], ["Si", 0.4998, 0.8331, 0.0569], ["Si", 0.4987, 0.332, 0.0562], ["Si", 0.667, 0.6673, 0.0565], ["Si", 0.8326, 0.9996, 0.0563], ["Si", 0.6663, 0.1664, 0.0568], ["Si", 0.8326, 0.4988, 0.0569], ["Si", 0.9997, 0.8332, 0.0568], ["Si", 0.0001, 0.3336, 0.0567], ["C", 0.1667, 0.5, 0.0708], ["C", 0.3333, 0.8333, 0.0708], ["C", 0.1667, 1.0, 0.0708], ["C", 0.3333, 0.3333, 0.0708], ["C", 0.5, 0.6667, 0.0708], ["C", 0.5, 0.1667, 0.0708], ["C", 0.6667, 0.5, 0.0708], ["C", 0.8333, 0.8333, 0.0708], ["C", 0.6667, 1.0, 0.0708], ["C", 0.8333, 0.3333, 0.0708], ["C", 0.0, 0.6667, 0.0708], ["C", 0.0, 0.1667, 0.0708], ["Si", 0.1667, 0.5, 0.1135], ["Si", 0.3333, 0.8333, 0.1135], ["Si", 0.1667, 1.0, 0.1135], ["Si", 0.3333, 0.3333, 0.1135], ["Si", 0.5, 0.6667, 0.1135], ["Si", 0.5, 0.1667, 0.1135], ["Si", 0.6667, 0.5, 0.1135], ["Si", 0.8333, 0.8333, 0.1135], ["Si", 0.6667, 1.0, 0.1135], ["Si", 0.8333, 0.3333, 0.1135], ["Si", 0.0, 0.6667, 0.1135], ["Si", 0.0, 0.1667, 0.1135], ["C", 0.1667, 0.6667, 0.1277], ["C", 0.3333, 0.0, 0.1277], ["C", 0.1667, 0.1667, 0.1277], ["C", 0.3333, 0.5, 0.1277], ["C", 0.5, 0.8333, 0.1277], ["C", 0.5, 0.3333, 0.1277], ["C", 0.6667, 0.6667, 0.1277], ["C", 0.8333, 0.0, 0.1277], ["C", 0.6667, 0.1667, 0.1277], ["C", 0.8333, 0.5, 0.1277], ["C", 0.0, 0.8333, 0.1277], ["C", 0.0, 0.3333, 0.1277], ["Si", 0.1667, 0.6667, 0.1702], ["Si", 0.3333, 0.0, 0.1702], ["Si", 0.1667, 0.1667, 0.1702], ["Si", 0.3333, 0.5, 0.1702], ["Si", 0.5, 0.8333, 0.1702], ["Si", 0.5, 0.3333, 0.1702], ["Si", 0.6667, 0.6667, 0.1702], ["Si", 0.8333, 0.0, 0.1702], ["Si", 0.6667, 0.1667, 0.1702], ["Si", 0.8333, 0.5, 0.1702], ["Si", 0.0, 0.8333, 0.1702], ["Si", 0.0, 0.3333, 0.1702], ["C", 1.0, 0.5, 0.1843], ["C", 0.1667, 0.8333, 0.1843], ["C", 0.0, 0.0, 0.1843], ["C", 0.1667, 0.3333, 0.1843], ["C", 0.3333, 0.6667, 0.1843], ["C", 0.3333, 0.1667, 0.1843], ["C", 0.5, 0.5, 0.1843], ["C", 0.6667, 0.8333, 0.1843], ["C", 0.5, 1.0, 0.1843], ["C", 0.6667, 0.3333, 0.1843], ["C", 0.8333, 0.6667, 0.1843], ["C", 0.8333, 0.1667, 0.1843], ["Si", 1.0, 0.5, 0.227], ["Si", 0.1667, 0.8333, 0.227], ["Si", 0.0, 0.0, 0.227], ["Si", 0.1667, 0.3333, 0.227], ["Si", 0.3333, 0.6667, 0.227], ["Si", 0.3333, 0.1667, 0.227], ["Si", 0.5, 0.5, 0.227], ["Si", 0.6667, 0.8333, 0.227], ["Si", 0.5, 1.0, 0.227], ["Si", 0.6667, 0.3333, 0.227], ["Si", 0.8333, 0.6667, 0.227], ["Si", 0.8333, 0.1667, 0.227], ["C", 0.1667, 0.6667, 0.2412], ["C", 0.3333, 0.0, 0.2412], ["C", 0.1667, 0.1667, 0.2412], ["C", 0.3333, 0.5, 0.2412], ["C", 0.5, 0.8333, 0.2412], ["C", 0.5, 0.3333, 0.2412], ["C", 0.6667, 0.6667, 0.2412], ["C", 0.8333, 0.0, 0.2412], ["C", 0.6667, 0.1667, 0.2412], ["C", 0.8333, 0.5, 0.2412], ["C", 0.0, 0.8333, 0.2412], ["C", 0.0, 0.3333, 0.2412], ["H", 0.1667, 0.6667, 0.2653], ["H", 0.3333, 0.0, 0.2653], ["H", 0.1667, 0.1667, 0.2653], ["H", 0.3333, 0.5, 0.2653], ["H", 0.5, 0.8333, 0.2653], ["H", 0.5, 0.3333, 0.2653], ["H", 0.6667, 0.6667, 0.2653], ["H", 0.8333, 0.0, 0.2653], ["H", 0.6667, 0.1667, 0.2653], ["H", 0.8333, 0.5, 0.2653], ["H", 0.0, 0.8333, 0.2653], ["H", 0.0, 0.3333, 0.2653], ["Al", 0.6632, 0.6138, 0.6812], ["O", 0.0432, 0.729, 0.6984], ["O", 0.1369, 0.8161, 0.9622], ["O", 0.7777, 0.9977, 0.7112], ["Al", 0.0282, 0.8276, 0.7301], ["O", 0.5755, 0.0168, 0.8581], ["O", 0.7096, 0.8863, 0.8295], ["O", 0.8374, 0.1905, 0.9635], ["O", 0.4542, 0.8396, 0.9102], ["O", 0.6364, 0.7073, 0.8965], ["Sc", 0.2609, 0.6898, 0.885], ["Al", 0.9828, 0.8189, 0.672], ["O", 0.9531, 0.4823, 0.7969], ["O", 0.4935, 0.151, 0.9048], ["Al", 0.1042, 0.9497, 0.9422], ["O", 0.1912, 0.0523, 0.9088], ["Al", 0.3569, 0.0043, 0.8055], ["O", 0.1886, 0.3384, 0.6556], ["Al", 0.8826, 0.0646, 0.6764], ["O", 0.5147, 0.9944, 0.963], ["O", 0.2986, 0.4293, 0.724], ["O", 0.3813, 0.3506, 0.9164], ["O", 0.6888, 0.1327, 0.7978], ["Al", 0.3329, 0.1369, 0.7421], ["O", 0.0171, 0.708, 0.7596], ["Al", 0.6785, 0.4957, 0.9465], ["O", 0.6537, 0.3171, 0.6543], ["O", 0.9252, 0.4699, 0.7249], ["O", 0.7553, 0.0619, 0.9042], ["O", 0.6584, 0.3287, 0.9619], ["Al", 0.0264, 0.561, 0.691], ["O", 0.9994, 0.2235, 0.7], ["Al", 0.6296, 0.1916, 0.7684], ["O", 0.5766, 0.7018, 0.7008], ["Sc", 0.663, 0.1506, 0.9313], ["Al", 0.3538, 0.6887, 0.8221], ["O", 0.1588, 0.359, 0.9624], ["O", 0.9623, 0.1213, 0.8595], ["O", 0.1735, 0.906, 0.806], ["Al", 0.8674, 0.1741, 0.7293], ["O", 0.5636, 0.451, 0.8086], ["O", 0.434, 0.0992, 0.7704], ["O", 0.2403, 0.2067, 0.7643], ["Al", 0.9865, 0.6502, 0.9377], ["O", 0.5535, 0.4801, 0.8657], ["O", 0.9797, 0.5055, 0.6548], ["Al", 0.9813, 0.3382, 0.9435], ["O", 0.7848, 0.5263, 0.9135], ["O", 0.4276, 0.8763, 0.8102], ["O", 0.2049, 0.98, 0.7218], ["Al", 0.7322, 0.3864, 0.7269], ["O", 0.1166, 0.3544, 0.8111], ["Al", 0.1716, 0.3751, 0.6928], ["O", 0.3334, 0.678, 0.964], ["O", 0.2618, 0.8924, 0.8735], ["Al", 0.0392, 0.4502, 0.8274], ["O", 0.8384, 0.6435, 0.9641], ["Al", 0.4645, 0.564, 0.8825], ["Sc", 0.7703, 0.6456, 0.8789], ["Al", 0.0232, 0.5475, 0.7602], ["O", 0.8279, 0.5185, 0.8546], ["O", 0.9988, 0.8004, 0.9158], ["O", 0.8209, 0.6779, 0.6545], ["O", 0.1969, 0.5712, 0.7578], ["Al", 0.242, 0.3826, 0.9247], ["O", 0.0241, 0.0589, 0.8106], ["Al", 0.0074, 0.8156, 0.7894], ["O", 0.9845, 0.9198, 0.7597], ["O", 0.5216, 0.4849, 0.6563], ["O", 0.9459, 0.8532, 0.8613], ["O", 0.9459, 0.3591, 0.861], ["Al", 0.4854, 0.8203, 0.948], ["O", 0.3733, 0.6798, 0.6536], ["Al", 0.1125, 0.2202, 0.8341], ["O", 0.9784, 0.9834, 0.6566], ["Sc", 0.2397, 0.4113, 0.7701], ["O", 0.9822, 0.205, 0.7595], ["O", 0.9951, 0.501, 0.9621], ["O", 0.8476, 0.3217, 0.9138], ["Sc", 0.7702, 0.4927, 0.8089], ["O", 0.31, 0.1317, 0.961], ["Al", 0.8931, 0.4623, 0.8863], ["O", 0.8677, 0.804, 0.7068], ["Al", 0.1033, 0.8997, 0.8837], ["O", 0.4879, 0.9778, 0.6541], ["Al", 0.5111, 0.8316, 0.6721], ["O", 0.8332, 0.7055, 0.8057], ["O", 0.6606, 0.468, 0.7023], ["O", 0.3602, 0.1694, 0.6559], ["Al", 0.3632, 0.1849, 0.9225], ["O", 0.9988, 0.9948, 0.9635], ["Sc", 0.3412, 0.9861, 0.6856], ["O", 0.675, 0.8595, 0.6538], ["O", 0.0595, 0.2859, 0.9131], ["Al", 0.4564, 0.3373, 0.8386], ["Al", 0.0512, 0.0969, 0.7714], ["O", 0.7172, 0.2047, 0.7327], ["O", 0.415, 0.8466, 0.7043], ["Al", 0.5173, 0.3168, 0.6764], ["Al", 0.4387, 0.0515, 0.8699], ["O", 0.6937, 0.382, 0.7658], ["O", 0.6599, 0.7679, 0.7604], ["O", 0.2812, 0.2851, 0.8476], ["O", 0.4448, 0.6943, 0.8568], ["O", 0.8306, 0.1566, 0.6528], ["Sc", 0.3487, 0.6459, 0.7224], ["O", 0.1598, 0.8702, 0.6537], ["O", 0.4002, 0.5924, 0.7963], ["O", 0.6415, 0.8277, 0.9628], ["O", 0.1761, 0.5429, 0.6966], ["O", 0.0597, 0.599, 0.9045], ["Al", 0.9134, 0.2118, 0.8872], ["Al", 0.725, 0.8228, 0.7246], ["Sc", 0.6194, 0.6718, 0.7981], ["O", 0.4345, 0.148, 0.8362], ["O", 0.535, 0.5054, 0.963], ["O", 0.1844, 0.6169, 0.84], ["Al", 0.896, 0.9566, 0.8386], ["Al", 0.6163, 0.9878, 0.8213], ["O", 0.4538, 0.1996, 0.7101], ["Sc", 0.6185, 0.8789, 0.8831], ["O", 0.3104, 0.5401, 0.9028]]}, "definitions": "The barrier for holes is the channel's valence edge less the insulator's, and that for electrons is the insulator's conduction edge less the channel's. By our own rule, the glass's valence edge passes over one filled level for every 20 anions, which in oxides usually puts it 0.2 to 0.7 eV under the highest, and with nitrogen can put it further. Its conduction edge passes over up to as many empty levels that are spread over fewer than ten atoms.", "notes_on_the_results": {"known_limit": "Against 12 measured cases on GaN and SiC, ten of this method's conduction edges were within about 0.8 eV, as often high as low. MgO's was about 3 eV too low, and that of an oxide of Al and Ti 1.5 eV too high. So a change in the barrier for electrons between insulators was no better than predicting none. "}, "run_times": ["r²SCAN and HSE06 on the channel's crystal (8 atoms): 8 s on 16 vCPUs (Intel Xeon).", "melt, quench and vibrations of the glass with PET-MAD, 6 runs (125 atoms): 2,991 to 3,122 s each on 4 vCPUs (AMD EPYC).", "r²SCAN relaxation of the glass in the DFT code, 6 runs (125 atoms): 108 to 453 s each on 16 vCPUs (AMD EPYC, Intel Xeon).", "levels of the glass in the DFT code, once with HSE06 and twice with dielectric-dependent PBE0, 6 runs (125 atoms): 178 to 411 s each on 16 vCPUs (AMD EPYC, Intel Xeon).", "melt and quench of the insulator on the channel with PET-MAD, 10 runs (290 atoms): 702 to 3,995 s each on 16 vCPUs (AMD EPYC, Intel Xeon).", "r²SCAN relaxation of the stack in the DFT code, 10 runs (386 atoms): 147 to 350 s each on 16 vCPUs (AMD EPYC, Intel Xeon)."]}